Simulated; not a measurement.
{"formula": "Sc6As5P", "space_group": "C2/m", "property": "relaxed structure and formation energy", "method": {"name": "r²SCAN", "program": "dft", "known_error": "On compounds other than oxides and halides in our tests, it missed measured formation enthalpies by 0.06 eV per atom and volumes by 1.6% on average. Its competing phases and elements may have used any of our builds. Put on one zero, their energies agreed within 0.13 meV per atom in nine of ten, but about one magnetic run in fifty ended in another state."}, "notes": ["A learned potential took the relaxation's first steps, and DFT finished it. No distortion of lower symmetry was looked for, except any that an order of spins or orbitals brings, so the crystal may be unstable against one.", "The hull is built from a list of measured and predicted phases of these elements, in the same method. Most of those were relaxed by a learned potential and then loosely by DFT, which in a few left the potential's cell as it was.", "In our tests the cohesive energies of 22 transition metals missed by 0.4 eV per atom on average, and a compound carries its elements' errors in proportion.", "The states at the Fermi level are averaged over about 0.1 eV.", "A label such as Sc1 counts that element's sites, in the structure's order.", "The formation energy is relative to hcp Sc (ferromagnetic in r²SCAN, unlike the real metal; the moments lower that metal by about 40 meV per Sc atom), black As (not its usual form) and black P (measured enthalpies usually start from red P or else from white P, which lies higher).", "Our list of phases has no other structure of this formula, so none was compared."], "values": {"formation_energy_eV_per_atom": -1.607, "energy_above_hull_meV_per_atom": 3, "cohesive_energy_eV_per_atom": 5.1, "band_gap_eV": 0.0, "states_at_fermi_level_per_eV_per_atom": 0.11, "unenhanced_sommerfeld_coefficient_mJ_per_K2_per_mol_of_atoms": 0.25, "density_g_per_cm3": 4.62, "volume_Å3_per_atom": 20.23, "magnetic_order": "none", "dimensions_of_bonding": 3, "is_polar": false, "nearest_neighbours_Å": {"Sc–P": 2.69, "Sc–As": 2.72}, "neighbours": {"Sc1": "1 P at 2.69 Å and 5 As (4 at 2.73 and 1 at 2.76 Å) [ScPAs₅ octahedron]", "Sc2": "1 P at 2.69 Å and 5 As (2 at 2.72, 2 at 2.73 and 1 at 2.75 Å) [ScPAs₅ octahedron]", "As1": "6 Sc (4 at 2.72 and 2 at 2.76 Å)", "As2": "6 Sc (2 at 2.72, 2 at 2.73 and 2 at 2.75 Å)", "As3": "6 Sc at 2.73 Å", "P": "6 Sc at 2.69 Å"}, "shortest_distances_of_other_pairs_Å": {"Sc–Sc": 3.8}, "lowest_mixture_of_other_formulas": [{"formula": "ScAs", "space_group": "Fm-3m", "share_of_atoms": 0.833, "formation_energy_eV_per_atom": -1.593, "structure_is_from": "the Materials Project"}, {"formula": "ScP", "space_group": "Fm-3m", "share_of_atoms": 0.167, "formation_energy_eV_per_atom": -1.693, "structure_is_from": "the Materials Project"}], "energy_above_that_mixture_meV_per_atom": 3}, "structure": {"cell": {"a": 6.677, "b": 11.562, "c": 6.67, "beta": 109.49}, "sites": [["Sc", "4i", 0.2541, 0, 0.748], ["Sc", "8j", 0.2467, 0.3357, 0.7472], ["As", "2a", 0, 0, 0], ["As", "4g", 0, 0.3321, 0], ["As", "4h", 0, 0.1665, 0.5], ["P", "2d", 0, 0.5, 0.5]], "relaxed_in": "r²SCAN", "before_relaxation": {"source": "a calculated one from the Alexandria database", "space_group": "C2/m", "cell": {"a": 6.685, "b": 11.578, "c": 6.681, "beta": 109.47}, "sites": [["Sc", "4i", 0.2548, 0, 0.7478], ["Sc", "8j", 0.2461, 0.3361, 0.7466], ["As", "2a", 0, 0, 0], ["As", "4g", 0, 0.3318, 0], ["As", "4h", 0, 0.1665, 0.5], ["P", "2d", 0, 0.5, 0.5]]}}, "notes_on_the_results": {"notes": ["Through its 5 As and 1 P, each Sc shares edges with 12 Sc, and corners with 6 Sc (Sc–P/As–Sc 178 to 180°).", "The relaxed crystal is itself among the listed phases, one from Alexandria.", "No lower state came from starting with parallel spins."]}, "run_times": {"relaxation_and_ground_state": ["The learned potential PET-MAD, first guess at the structure, which DFT may not use (12 atoms): 16 s on 4 vCPUs (AMD EPYC).", "r²SCAN single point, 2 runs (12 atoms): 25 s (36 k-points, spin-polarised) and 30 s (135 k-points, light settings) on 4 vCPUs (Intel Xeon).", "r²SCAN single point, 3 runs (12 atoms): from 9 s (135 k-points, spin-polarised, light settings) to 17 s (448 k-points) on 16 vCPUs (Intel Xeon), summing to 38 s.", "r²SCAN relaxation (12 atoms, 180 k-points, 4 steps): 16 s on 16 vCPUs (Intel Xeon).", "r²SCAN single point with band energies (12 atoms, 192 k-points, bands at 282 k-points): 35 s on 16 vCPUs (Intel Xeon).", "Together these used 28 vCPU-minutes."]}}